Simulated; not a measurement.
{"formula": "Cs2S2O3", "space_group": "P2_1/c", "property": "electric field gradients and quadrupole couplings", "method": {"name": "r²SCAN", "program": "dft", "known_error": "In our tests on 74 crystals, 83 quadrupole couplings of various elements lay typically 10% from the measured ones, and within 25% four times in five, though small ones can be far off."}, "notes": ["The gradients are for atoms at rest. Vzz is the tensor's principal value of largest size. A coupling is the size of eQVzz/h, for the isotope's tabulated quadrupole moment Q (Stone, IAEA, INDC(NDS)-0833, 2021). A site's number counts its element's sites in the structure's order.", "The remaining notes are on the crystal's structure and ground state.", "The gap in r²SCAN is typically 20 to 30% too narrow, by our tests."], "caution": "Some of these results are doubtful; see the notes after them.", "values": {"sites": {"Cs1": {"Vzz_1e21_V_per_m2": 5.66, "asymmetry": 0.82, "isotope": "133Cs", "quadrupole_coupling_size_MHz": 0.469, "highest_NQR_line_MHz": 0.093}, "Cs2": {"Vzz_1e21_V_per_m2": 3.81, "asymmetry": 0.6, "isotope": "133Cs", "quadrupole_coupling_size_MHz": 0.316, "highest_NQR_line_MHz": 0.065}, "S1": {"Vzz_1e21_V_per_m2": 25.4, "asymmetry": 0.03, "isotope": "33S", "quadrupole_coupling_size_MHz": 42.6, "highest_NQR_line_MHz": 21.3}, "S2": {"Vzz_1e21_V_per_m2": -0.58, "asymmetry": 0.96, "isotope": "33S", "quadrupole_coupling_size_MHz": 0.974, "highest_NQR_line_MHz": 0.556}, "O1": {"Vzz_1e21_V_per_m2": 13.0, "asymmetry": 0.05, "Vzz_axis": "towards a neighbouring S", "isotope": "17O", "quadrupole_coupling_size_MHz": 8.03, "highest_NQR_line_MHz": 2.41}, "O2": {"Vzz_1e21_V_per_m2": 13.1, "asymmetry": 0.09, "Vzz_axis": "towards a neighbouring S", "isotope": "17O", "quadrupole_coupling_size_MHz": 8.11, "highest_NQR_line_MHz": 2.43}, "O3": {"Vzz_1e21_V_per_m2": 13.0, "asymmetry": 0.09, "Vzz_axis": "towards a neighbouring S", "isotope": "17O", "quadrupole_coupling_size_MHz": 8.07, "highest_NQR_line_MHz": 2.42}}}, "structure": {"cell": {"a": 6.499, "b": 10.978, "c": 9.564, "beta": 96.76}, "sites": [["Cs", "4e", 0.2105, 0.0895, 0.3019], ["Cs", "4e", 0.2891, 0.7153, 0.4884], ["S", "4e", 0.1929, 0.097, 0.9112], ["S", "4e", 0.2795, 0.0722, 0.7174], ["O", "4e", 0.1176, 0.1258, 0.6146], ["O", "4e", 0.2991, 0.5605, 0.1924], ["O", "4e", 0.4815, 0.1331, 0.7108]], "relaxed_in": "r²SCAN", "starting_structure": "a calculated one from the Open Quantum Materials Database"}, "ground_state": {"method": "r²SCAN", "program": "dft", "energy_above_hull_meV_per_atom": 44, "magnetic_order": "none"}, "notes_on_the_results": {"notes": ["By Löwdin's projections, O1's p orbital along the axis of Vzz holds 1.43 electrons, and the two across it 1.76 each on average; O2's p orbital along the axis of Vzz holds 1.43 electrons, and the two across it 1.76 each on average; O3's p orbital along the axis of Vzz holds 1.43 electrons, and the two across it 1.76 each on average. These counts move charge from anions to cations, so they compare only between sites with like neighbours, and to about 0.03 electron. In our tests such counts followed large changes of a gradient, but not always those of about 10%.", "Where the asymmetry is near 1, Vzz's sign and axis say little."]}, "run_times": {"this_property": ["r²SCAN single point with electric field gradients (28 atoms, 60 k-points): 16 s on 16 vCPUs (Intel Xeon).", "r²SCAN single point (28 atoms, 60 k-points): 34 s on 16 vCPUs (Intel Xeon).", "Together these used 13 vCPU-minutes."]}}